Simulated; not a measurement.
{"formula": "Fe2SiO4", "space_group": "Pmc2_1", "property": "the elastic constants, and the bulk, shear and Young's moduli", "method": {"name": "small strains, starting from the crystal as relaxed in PBE+D3", "program": "our DFT code", "run_in": "PBE+D3", "as_run": ["Our DFT code strained the relaxed crystal, in PBE+D3."], "in_general": "The cell is strained slightly along each independent direction, its atoms are relaxed, and the elastic constants are read from the stresses, in the ground state's own method and magnetic order. The moduli are Hill's means for a dense polycrystal at 0 K. They say how a perfect crystal gives at first, and nothing of when it yields or breaks. Our DFT code, VASP or ABINIT gives the forces and stresses, and our own scripts fit the constants to them. Outside our DFT code they also relax the atoms, and they correct VASP's stress for its cutoff.", "caveats": ["The ground state's runs didn't search the filling of the open d or f shell, so a state of lower energy, perhaps with a gap, may have been missed."]}, "notes": ["Our DFT code strained the relaxed crystal, in PBE+D3."], "caution": "Some of these results are doubtful; see the notes after them.", "values": {"bulk_modulus_in_GPa": null, "shear_modulus_in_GPa": null, "Young's_modulus_in_GPa": null}, "structure": {"cell": {"a": 5.917, "b": 4.975, "c": 10.352}, "sites": [["Fe", "2a", 0, 0.2328, 0], ["Fe", "2b", 0.5, 0.2654, 0.4474], ["Fe", "4c", 0.2213, 0.2414, 0.7171], ["Si", "2a", 0, 0.3229, 0.3253], ["Si", "2b", 0.5, 0.1852, 0.129], ["O", "2a", 0, 0.0029, 0.8284], ["O", "2a", 0, 0.4311, 0.1731], ["O", "2b", 0.5, 0.0498, 0.2755], ["O", "2b", 0.5, 0.487, 0.6283], ["O", "4c", 0.2191, 0.4713, 0.3932], ["O", "4c", 0.2819, 0.0352, 0.0569]], "relaxed_in": "PBE+D3", "starting_structure": "a measured one from the Crystallography Open Database"}, "notes_on_the_results": {"notes": ["Stiffness: no reliable result. The energy jumps in a strained cell, as it does where the electrons end in another state, so the stresses give no reliable elastic constants.", "A linear fit to the stresses all the same gives, in GPa, C₁₁ = 164, C₁₂ = 91.6, C₁₃ = 58.8, C₂₂ = 243, C₂₃ = 95.7, C₃₃ = 147, C₄₄ = 47.0, C₅₅ = 34.5, C₆₆ = 39.0 (atoms relaxed under strains of about 2%, x along a and y in the plane of a and b, averaged over magnetic domains). Hill's mean of those gives a bulk modulus of 111 GPa and a shear modulus of 43.7 GPa. These numbers may be far off, and don't count as results."], "on_the_method": {"caveats": ["D3's coefficients change steeply with this crystal's size, which may have given it a false cell, energy, modulus or magnetic order."]}}, "run_times": {"this_calculation": ["Our DFT code, PBE+D3 relaxation in a fixed cell for the elastic constants, 6 runs (28 atoms, 360 k-points, spin-polarised): from 8.5 min (8 steps) to 38 min (15 steps) on 16 vCPUs (AMD EPYC), summing to 2.3 h.", "Our DFT code, PBE+D3 relaxation in a fixed cell for the elastic constants, unconverged, 3 runs (28 atoms, 360 k-points, spin-polarised, 30 steps): 2.7 to 3.8 h each on 16 vCPUs (Intel Xeon), summing to 10 h.", "Our DFT code, PBE+D3 single point for the elastic constants, 4 runs (28 atoms, 360 k-points, spin-polarised): 3.0 to 7.2 min each on 16 vCPUs (AMD EPYC), summing to 22 min.", "Together these used 207 vCPU-hours."]}}